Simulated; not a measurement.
{"formula": "Ni3(PO4)2", "space_group": "P-1", "property": "orbital make-up of the electronic states", "method": {"name": "r²SCAN+U (U = 2.4 eV on Ni), with Löwdin's projections of the states", "program": "our DFT code", "known_error": "In our tests on eleven compounds of Cr to Ni, VASP's U, which acts on other orbitals than our DFT code's, gave the d states 1 to 9 points more of the valence edge, in one made the lowest empty state another band's, and moved the d states' centre up by up to 0.4 eV and the anion's p down by up to 0.6 in the five where those were compared, while another choice of orbitals often changes a share by 10 to 60% of itself."}, "notes": ["Our DFT code projects the states on free atoms' orbitals, made orthogonal by Löwdin's method, and our own script averages over energy, so counts and shares are approximate.", "A shell's centre is the mean energy of the middle 80% of its filled states, over all its element's atoms, and its marks are the means around their 10% and 90% points. Its count includes its share of the bonds, so a formally empty shell has one too.", "What a shell has below the lowest energy that is counted, as in the 2s bands of N, O and F, is left out, so its count can be short.", "Energies are from the valence-band top, and states are counted down to −12 eV. A shell may have gaps between its marks, so its centre is a mean and needn't be a level. Weight in a distant band can pull a mark far out, and the centre too.", "The U lowers the filled states of the shell that it acts on and raises the empty ones, so these figures depend on its size.", "The shares of the highest filled and the lowest empty state are means over any states that are degenerate with them. Those within 0.3 eV can differ, since a flatter band nearby can outweigh that state.", "The rest of the states lies in shells that aren't named, such as most elements' outer s, or in no orbital, as between the atoms. Most metals' empty p shells aren't projected on, so their neighbours' counts and shares take in part of that weight.", "The remaining notes are on the crystal's structure and ground state.", "In our tests on oxides of divalent Mn or Ni, the gap in r²SCAN with a U was mostly too narrow, by up to 1.8 eV.", "r²SCAN+U can choose the wrong magnetic order, or give one to a crystal that really has none."], "caution": "The crystal's structure or ground state is in some doubt; see the notes after the results.", "values": {"filled_shells": {"Ni 3d": {"electrons_per_atom": 8.2, "centre_eV": -2.75, "lower_mark_eV": -5.3, "upper_mark_eV": -0.9}, "P 3p": {"electrons_per_atom": 1.0, "centre_eV": -5.53, "lower_mark_eV": -6.8, "upper_mark_eV": -2.4}, "O 2p": {"electrons_per_atom": 5.1, "centre_eV": -3.32, "lower_mark_eV": -6.9, "upper_mark_eV": -0.6}}, "shares_within_0.3_eV_of_the_valence_band_top_percent": {"O 2p": 73, "Ni 3d": 25, "the rest": 2}, "shares_within_0.3_eV_of_the_conduction_band_bottom_percent": {"Ni 3d": 88, "O 2p": 4, "the rest": 8}, "shares_of_the_highest_filled_state_percent": {"O 2p": 75, "Ni 3d": 22, "P 3p": 1, "the rest": 2}, "shares_of_the_lowest_empty_state_percent": {"Ni 3d": 85, "O 2p": 4, "the rest": 11}}, "structure": {"cell": {"a": 4.839, "b": 5.189, "c": 6.375, "alpha": 74.82, "beta": 87.43, "gamma": 66.96}, "sites": [["Ni", "1a", 0, 0, 0], ["Ni", "2i", 0.3044, 0.2408, 0.3002], ["P", "2i", 0.3551, 0.3723, 0.7772], ["O", "2i", 0.1379, 0.6881, 0.6902], ["O", "2i", 0.2487, 0.2268, -0.0093], ["O", "2i", 0.3274, 0.6365, 0.1786], ["O", "2i", 0.3839, 0.1847, 0.6186]], "relaxed_in": "r²SCAN+U (U = 2.4 eV on Ni)", "starting_structure": "a calculated one from the Open Quantum Materials Database"}, "ground_state": {"method": "r²SCAN+U", "program": "our DFT code", "energy_above_hull_meV_per_atom": 52, "magnetic_order": "antiferromagnetic"}, "notes_on_the_results": {"notes": ["The remaining notes are on the crystal's structure and ground state.", "The crystal lies 52 meV per atom above another structure of this formula, a measured one (COD 9005770) in space group P2_1/c.", "The electrons with a U may settle in several states, and this is the lowest that a search found in this cell."]}, "run_times": {"this_property": ["Our DFT code, r²SCAN+U single point with density of states (26 atoms, 80 k-points, 792-point k-mesh for the density of states, spin-polarised): 3.3 min on 16 vCPUs (AMD EPYC)."]}}